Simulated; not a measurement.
{"formula": "Pd5HgAs", "space_group": "P4/mmm", "property": "orbital make-up of the electronic states", "method": {"name": "r²SCAN, with Löwdin's projections of the states", "program": "our DFT code", "known_error": "In our tests on 61 crystals, our DFT code and VASP agreed within 0.05 eV on a centre and 1 point on a share nine times in ten, but another choice of orbitals often changes a share by 10 to 60% of itself, and typically moves a centre by 0.1 eV, or by 0.3 for an early metal's d and 0.7 for a metal's p."}, "notes": ["Our DFT code projects the states on free atoms' orbitals, made orthogonal by Löwdin's method, and our own script averages over energy, so counts and shares are approximate.", "A shell's centre is the mean energy of the middle 80% of its filled states, over all its element's atoms, and its marks are the means around their 10% and 90% points. Its count includes its share of the bonds, so a formally empty shell has one too.", "Energies are from the Fermi level, and states are counted down to −12 eV, or −17 for Hg 5d, As 4s and As 4p. A shell may have gaps between its marks, so its centre is a mean and needn't be a level. Weight in a distant band can pull a mark far out, and the centre too.", "Densities of states are of both spins, and are converged to about 5%, except beside narrow peaks and in dips. Those at the Fermi level are averaged over about 0.1 eV, so beside a steep edge they take in its tail.", "The rest of the states lies in shells that aren't named, such as most elements' outer s, or in no orbital, as between the atoms. Most metals' empty p shells aren't projected on, so their neighbours' counts and shares take in part of that weight.", "These states are calculated without spin–orbit coupling, which would split Hg 5d."], "structure": {"cell": {"a": 4.017, "c": 7.073}, "sites": [["Pd", "1a", 0, 0, 0], ["Pd", "4i", 0, 0.5, 0.292], ["Hg", "1c", 0.5, 0.5, 0], ["As", "1b", 0, 0, 0.5]], "relaxed_in": "r²SCAN", "starting_structure": "a calculated one from the Materials Project"}, "values": {"filled_shells": {"Pd 4d": {"electrons_per_atom": 9.3, "centre_eV": -2.55, "lower_mark_eV": -4.7, "upper_mark_eV": -1.0}, "Hg 5d": {"electrons_per_atom": 9.9, "centre_eV": -7.21, "lower_mark_eV": -7.4, "upper_mark_eV": -5.5}, "As 4s": {"electrons_per_atom": 1.6, "centre_eV": -12.19, "lower_mark_eV": -12.8, "upper_mark_eV": -5.2}, "As 4p": {"electrons_per_atom": 3.4, "centre_eV": -4.86, "lower_mark_eV": -6.3, "upper_mark_eV": -0.9}}, "states_at_the_fermi_level_per_eV_per_atom": 0.35, "mean_states_per_eV_per_atom_in_ranges_from_the_fermi_level": {"−1.5 to 0 eV": 1.16, "−0.3 to 0 eV": 0.43, "0 to 0.3 eV": 0.29, "0 to 1.5 eV": 0.29}, "shares_at_the_fermi_level_percent": {"Pd 4d": 51, "As 4p": 19, "As 4s": 2, "Hg 5d": 2, "the rest": 26}, "states_at_the_fermi_level_per_eV_per_atom_of_its_element": {"Pd 4d": 0.25, "Hg 5d": 0.048, "As 4s": 0.048, "As 4p": 0.46}}, "ground_state": {"method": "r²SCAN", "program": "our DFT code", "energy_above_hull_meV_per_atom": 0, "magnetic_order": "none"}, "notes_on_the_results": {"notes": ["Within 1.5 eV of the Fermi level the density of states, per eV and atom and averaged over about 0.1 eV, is highest (2.66) at the lower end of that range. Within 1.5 eV of the Fermi level it is lowest (0.20) at +0.45 eV."]}, "run_times": {"this_property": ["Our DFT code, r²SCAN single point with density of states (7 atoms, 405 k-points, 2,560-point k-mesh for the density of states): 35 s on 4 vCPUs (AMD EPYC)."]}}